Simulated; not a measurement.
{"formula": "RbNa2AlF6", "space_group": "P2_1/c", "property": "relaxed structure and formation energy", "method": {"name": "r²SCAN", "program": "dft", "known_error": "On oxides and halides in our tests, it missed measured formation enthalpies by 0.07 eV per atom and volumes by 1% on average. Its competing phases and elements may have used any of our builds. Put on one zero, their energies agreed within 0.13 meV per atom in nine of ten, but about one magnetic run in fifty ended in another state."}, "notes": ["A learned potential took the relaxation's first steps, and DFT finished it. No distortion of lower symmetry was looked for, except any that an order of spins or orbitals brings, so the crystal may be unstable against one.", "The hull is built from a list of measured and predicted phases of these elements, in the same method. Most of those were relaxed by a learned potential and then loosely by DFT, which in a few left the potential's cell as it was.", "A label such as F1 counts that element's sites, in the structure's order.", "The formation energy is relative to bcc Rb, bcc Na, fcc Al and F₂ molecules.", "The gap of a halide in r²SCAN is typically 25 to 35% too narrow, by our tests."], "structure": {"cell": {"a": 5.777, "b": 5.788, "c": 10.024, "beta": 124.21}, "sites": [["Rb", "2a", 0, 0, 0], ["Na", "4e", 0.287, 0.0781, 0.7785], ["Al", "2d", 0.5, 0, 0.5], ["F", "4e", 0.1482, 0.0427, 0.3179], ["F", "4e", 0.3621, 0.6191, 0.1099], ["F", "4e", 0.4779, 0.212, 0.0589]], "relaxed_in": "r²SCAN", "before_relaxation": {"source": "a calculated one from the Alexandria database", "space_group": "P2_1/c", "cell": {"a": 5.886, "b": 5.87, "c": 10.211, "beta": 124.13}, "sites": [["Rb", "2a", 0, 0, 0], ["Na", "4e", 0.2833, 0.0708, 0.7755], ["Al", "2d", 0.5, 0, 0.5], ["F", "4e", 0.1534, 0.0423, 0.3161], ["F", "4e", 0.3554, 0.6234, 0.104], ["F", "4e", 0.4716, 0.2141, 0.0593]]}}, "values": {"formation_energy_eV_per_atom": -3.362, "energy_above_hull_meV_per_atom": 70, "cohesive_energy_eV_per_atom": 4.54, "band_gap_eV": 7.33, "gap_is_direct": false, "least_direct_gap_eV": 7.4, "density_g_per_cm3": 3.26, "volume_Å3_per_atom": 13.86, "magnetic_order": "none", "dimensions_of_bonding": 3, "is_polar": false, "nearest_neighbours_Å": {"Al–F": 1.8, "Na–F": 2.2, "Rb–F": 2.76}, "neighbours": {"Rb": "6 F (2 at 2.76, 2 at 2.80 and 2 at 2.81 Å) [RbF₆ octahedron, angles 80 to 100°; 6 more F at 3.58 to 3.63 Å]", "Na": "6 F at 2.20 to 2.50 Å", "Al": "6 F (2 at 1.80, 2 at 1.82 and 2 at 1.83 Å) [AlF₆ octahedron]", "F1": "1 Al at 1.83 Å, 2 Na at 2.24 and 2.44 Å and 1 Rb at 2.81 Å", "F2": "1 Al at 1.82 Å, 2 Na at 2.27 and 2.43 Å and 1 Rb at 2.80 Å", "F3": "1 Al at 1.80 Å, 2 Na at 2.20 and 2.50 Å and 1 Rb at 2.76 Å"}, "shortest_distances_of_other_pairs_Å": {"Na–Al": 3.06, "Rb–Na": 3.36, "Na–Na": 3.78}, "lowest_mixture_of_other_formulas": [{"formula": "Na3AlF6", "space_group": "P2_1/c", "share_of_atoms": 0.5, "formation_energy_eV_per_atom": -3.403, "structure_is_from": "the Materials Project"}, {"formula": "Rb2NaAlF6", "space_group": "Fm-3m", "share_of_atoms": 0.5, "formation_energy_eV_per_atom": -3.461, "structure_is_from": "the Materials Project"}], "energy_above_that_mixture_meV_per_atom": 70}, "notes_on_the_results": {"notes": ["Through its 6 F, Na shares a face with 1 Al, an edge with 1 Na, and corners with 4 Na (Na–F–Na 119 to 127°) and 3 Al. Through its 6 F, Al shares faces with 2 Na, and corners with 6 Na. That count leaves out Rb.", "Another structure of this formula, one from the Materials Project in space group Fm-3m, lies 198 meV per atom above the crystal.", "No moments survive from a start with parallel spins.", "The band gap is indirect, from the zone-boundary point k = (0.5, 0, 0) to Γ. The least direct gap lies at Γ. Here k is in the reciprocal axes of the conventional cell."]}, "run_times": {"relaxation_and_ground_state": ["The learned potential PET-MAD, first guess at the structure, which DFT may not use (20 atoms): 16 s on 4 vCPUs (AMD EPYC).", "r²SCAN single point (20 atoms, 36 k-points, spin-polarised): 21 s on 4 vCPUs (Intel Xeon).", "r²SCAN single point (20 atoms, 150 k-points): 13 s on 16 vCPUs (Intel Xeon).", "r²SCAN relaxation (20 atoms, 36 k-points, 4 steps): 6 s on 16 vCPUs (Intel Xeon).", "r²SCAN single point with band energies (20 atoms, 36 k-points, bands at 97 k-points): 10 s on 16 vCPUs (Intel Xeon).", "r²SCAN single point with band energies (20 atoms, 36 k-points, bands at 20 k-points): 26 s on 4 vCPUs (Intel Xeon).", "Together these used 12 vCPU-minutes."]}}